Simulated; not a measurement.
{"series": "A molecule breaks one of a surface atom's bonds (the etchant: HCOOH; the proton's relay: none; the surface: α-cristobalite SiO₂(101) with 4.9 single silanols per nm²; the site: 1; the atom's end groups at first: (OH); the kind of bond: one to the solid; the earlier steps' gas: H₂O)", "what_changes": "the number of earlier steps on that atom", "about": "These values are gathered from the members' own records, and the series may have further members that aren't given here. A pair of members is compared in the methods that have both. The methods disagree on it if two put it in opposite orders, each by more than any stated margin, and it's otherwise too close to tell if one is within that margin. Signs are counted likewise. A percentage is null where the mean size is within the margin. Agreement between methods doesn't show that they're right.", "quantities": [{"quantity": "the barrier from the lowest earlier minimum on the surface to the saddle, in eV", "methods_and_checks": ["Plane-wave PAW DFT on slabs in VASP 6.6.1, with no zero-point terms. A learned potential proposed the structures, r²SCAN+rVV10 converged them, and any other method is a single point on those. Where 17 saddles from the same search were set against experiments, mostly for small molecules on silicon and metals, r²SCAN+rVV10's energy from the gas was off by 0.38 eV on average (70% of their mean size), and too low in 16. Against seven measured activation energies of eliminations from silanes, halodisilanes and germanes in the gas, r²SCAN+rVV10 with zero-point terms was off by 0.18 eV on average (8%), and missed our mark on the changes between like reactions (0.28 eV off, or about 100% of their mean size). On those molecules ωB97M-V (7%) and CCSD(T) (5%) met our marks. The highest step of one atom's removal didn't predict the measured activation energies of eight whole etches of Si and SiO₂, and missed our mark. Three of those, all by halogens or their atoms, had a stage for which no path to a stable product was found, and the other five were off by 0.8 eV on average (about 80%). These checks, and any counts of repeated searches, are from calculations in our DFT code, another code. The quickest 26 of 28 steps that were searched afresh in both codes had the same sort of outcome, though in one a search found only a part of the path. Their r²SCAN+rVV10 barriers and other energies differed by a mean 0.018 eV (under 2%), and by at most 0.05 eV but for two reaction energies (0.13 and 0.28 eV), whose searches probably found different products. The other 2 weren't compared. RPBE has no dispersion term, so can put a state that dispersion binds, as it does a large adsorbed molecule, far too high. The methods' agreement is therefore also counted without it. A value “on a cluster” is a hybrid's on the slab, corrected to the named method on a cluster that is cut from it, and so isn't independent of that hybrid's."], "members": [{"member": "0, (*O)₃Si(OH), bond to *O (a back bond)", "r²SCAN+rVV10": 1.61, "CCSD(T) on a cluster": 1.73, "HSE06-D3(BJ)": 1.7, "rev-vdW-DF2": 1.59, "RPBE": 1.9, "ωB97M-V on a cluster": 1.65}, {"member": "1, (*O)₂Si(OH)₂, bond to *O (a back bond)", "r²SCAN+rVV10": 1.38, "CCSD(T) on a cluster": 1.48, "HSE06-D3(BJ)": 1.46, "rev-vdW-DF2": 1.35, "RPBE": 1.53, "ωB97M-V on a cluster": 1.41}, {"member": "2, (*O)Si(OH)₃, bond to *O (a back bond)", "r²SCAN+rVV10": 1.73, "CCSD(T) on a cluster": 1.97, "HSE06-D3(BJ)": 1.96, "rev-vdW-DF2": 1.78, "RPBE": 2.38, "ωB97M-V on a cluster": 1.89}], "agreement": {"margin": 0.03, "all methods but CCSD(T) on a cluster and RPBE and ωB97M-V on a cluster": {"on_each_member's_sign": {"agree": 3, "disagree": 0}, "on_each_pair's_order": {"agree": 3, "disagree": 0}}, "all methods": {"on_each_member's_sign": {"agree": 3, "disagree": 0}, "on_each_pair's_order": {"agree": 3, "disagree": 0}}, "HSE06-D3(BJ) against r²SCAN+rVV10": {"on_each_member's_sign": {"agree": 3, "disagree": 0}, "on_each_pair's_order": {"agree": 3, "disagree": 0}, "mean_difference": 0.133, "mean_absolute_difference_as_percent_of_the_mean_size": 8.5, "mean_absolute_difference_in_changes_between_members_as_percent_of_their_mean_size": 42.9}, "rev-vdW-DF2 against r²SCAN+rVV10": {"on_each_member's_sign": {"agree": 3, "disagree": 0}, "on_each_pair's_order": {"agree": 3, "disagree": 0}, "mean_difference": 0.0, "mean_absolute_difference_as_percent_of_the_mean_size": 2.1, "mean_absolute_difference_in_changes_between_members_as_percent_of_their_mean_size": 22.9}, "CCSD(T) on a cluster against r²SCAN+rVV10": {"on_each_member's_sign": {"agree": 3, "disagree": 0}, "on_each_pair's_order": {"agree": 3, "disagree": 0}, "mean_difference": 0.153, "mean_absolute_difference_as_percent_of_the_mean_size": 9.7, "mean_absolute_difference_in_changes_between_members_as_percent_of_their_mean_size": 40.0}, "RPBE against r²SCAN+rVV10": {"on_each_member's_sign": {"agree": 3, "disagree": 0}, "on_each_pair's_order": {"agree": 3, "disagree": 0}, "mean_difference": 0.363, "mean_absolute_difference_as_percent_of_the_mean_size": 23.1, "mean_absolute_difference_in_changes_between_members_as_percent_of_their_mean_size": 142.9}, "ωB97M-V on a cluster against r²SCAN+rVV10": {"on_each_member's_sign": {"agree": 3, "disagree": 0}, "on_each_pair's_order": {"agree": 3, "disagree": 0}, "mean_difference": 0.0767, "mean_absolute_difference_as_percent_of_the_mean_size": 4.9, "mean_absolute_difference_in_changes_between_members_as_percent_of_their_mean_size": 37.1}}}, {"quantity": "the largest rise on the whole way from the reactants to the products, any desorption included, in eV", "methods_and_checks": ["Plane-wave PAW DFT on slabs in VASP 6.6.1, with no zero-point terms. A learned potential proposed the structures, r²SCAN+rVV10 converged them, and any other method is a single point on those. Where 17 saddles from the same search were set against experiments, mostly for small molecules on silicon and metals, r²SCAN+rVV10's energy from the gas was off by 0.38 eV on average (70% of their mean size), and too low in 16. Against seven measured activation energies of eliminations from silanes, halodisilanes and germanes in the gas, r²SCAN+rVV10 with zero-point terms was off by 0.18 eV on average (8%), and missed our mark on the changes between like reactions (0.28 eV off, or about 100% of their mean size). On those molecules ωB97M-V (7%) and CCSD(T) (5%) met our marks. The highest step of one atom's removal didn't predict the measured activation energies of eight whole etches of Si and SiO₂, and missed our mark. Three of those, all by halogens or their atoms, had a stage for which no path to a stable product was found, and the other five were off by 0.8 eV on average (about 80%). These checks, and any counts of repeated searches, are from calculations in our DFT code, another code. The quickest 26 of 28 steps that were searched afresh in both codes had the same sort of outcome, though in one a search found only a part of the path. Their r²SCAN+rVV10 barriers and other energies differed by a mean 0.018 eV (under 2%), and by at most 0.05 eV but for two reaction energies (0.13 and 0.28 eV), whose searches probably found different products. The other 2 weren't compared. RPBE has no dispersion term, so can put a state that dispersion binds, as it does a large adsorbed molecule, far too high. The methods' agreement is therefore also counted without it. A value “on a cluster” is a hybrid's on the slab, corrected to the named method on a cluster that is cut from it, and so isn't independent of that hybrid's."], "members": [{"member": "0, (*O)₃Si(OH), bond to *O (a back bond)", "r²SCAN+rVV10": 1.61, "CCSD(T) on a cluster": 1.73, "HSE06-D3(BJ)": 1.7, "rev-vdW-DF2": 1.59, "RPBE": 1.95, "ωB97M-V on a cluster": 1.65}, {"member": "1, (*O)₂Si(OH)₂, bond to *O (a back bond)", "r²SCAN+rVV10": 1.38, "CCSD(T) on a cluster": 1.48, "HSE06-D3(BJ)": 1.46, "rev-vdW-DF2": 1.35, "RPBE": 1.53, "ωB97M-V on a cluster": 1.41}, {"member": "2, (*O)Si(OH)₃, bond to *O (a back bond)", "r²SCAN+rVV10": 1.77, "CCSD(T) on a cluster": 1.97, "HSE06-D3(BJ)": 1.96, "rev-vdW-DF2": 1.78, "RPBE": 2.38, "ωB97M-V on a cluster": 1.89}], "agreement": {"margin": 0.03, "all methods but CCSD(T) on a cluster and RPBE and ωB97M-V on a cluster": {"on_each_member's_sign": {"agree": 3, "disagree": 0}, "on_each_pair's_order": {"agree": 3, "disagree": 0}}, "all methods": {"on_each_member's_sign": {"agree": 3, "disagree": 0}, "on_each_pair's_order": {"agree": 3, "disagree": 0}}, "HSE06-D3(BJ) against r²SCAN+rVV10": {"on_each_member's_sign": {"agree": 3, "disagree": 0}, "on_each_pair's_order": {"agree": 3, "disagree": 0}, "mean_difference": 0.12, "mean_absolute_difference_as_percent_of_the_mean_size": 7.6, "mean_absolute_difference_in_changes_between_members_as_percent_of_their_mean_size": 28.2}, "rev-vdW-DF2 against r²SCAN+rVV10": {"on_each_member's_sign": {"agree": 3, "disagree": 0}, "on_each_pair's_order": {"agree": 3, "disagree": 0}, "mean_difference": -0.0133, "mean_absolute_difference_as_percent_of_the_mean_size": 1.3, "mean_absolute_difference_in_changes_between_members_as_percent_of_their_mean_size": 10.3}, "CCSD(T) on a cluster against r²SCAN+rVV10": {"on_each_member's_sign": {"agree": 3, "disagree": 0}, "on_each_pair's_order": {"agree": 3, "disagree": 0}, "mean_difference": 0.14, "mean_absolute_difference_as_percent_of_the_mean_size": 8.8, "mean_absolute_difference_in_changes_between_members_as_percent_of_their_mean_size": 25.6}, "RPBE against r²SCAN+rVV10": {"on_each_member's_sign": {"agree": 3, "disagree": 0}, "on_each_pair's_order": {"agree": 3, "disagree": 0}, "mean_difference": 0.367, "mean_absolute_difference_as_percent_of_the_mean_size": 23.1, "mean_absolute_difference_in_changes_between_members_as_percent_of_their_mean_size": 117.9}, "ωB97M-V on a cluster against r²SCAN+rVV10": {"on_each_member's_sign": {"agree": 3, "disagree": 0}, "on_each_pair's_order": {"agree": 3, "disagree": 0}, "mean_difference": 0.0633, "mean_absolute_difference_as_percent_of_the_mean_size": 4.0, "mean_absolute_difference_in_changes_between_members_as_percent_of_their_mean_size": 23.1}}}, {"quantity": "the saddle's energy from the gas, in eV", "methods_and_checks": ["Plane-wave PAW DFT on slabs in VASP 6.6.1, with no zero-point terms. A learned potential proposed the structures, r²SCAN+rVV10 converged them, and any other method is a single point on those. Where 17 saddles from the same search were set against experiments, mostly for small molecules on silicon and metals, r²SCAN+rVV10's energy from the gas was off by 0.38 eV on average (70% of their mean size), and too low in 16. Against seven measured activation energies of eliminations from silanes, halodisilanes and germanes in the gas, r²SCAN+rVV10 with zero-point terms was off by 0.18 eV on average (8%), and missed our mark on the changes between like reactions (0.28 eV off, or about 100% of their mean size). On those molecules ωB97M-V (7%) and CCSD(T) (5%) met our marks. The highest step of one atom's removal didn't predict the measured activation energies of eight whole etches of Si and SiO₂, and missed our mark. Three of those, all by halogens or their atoms, had a stage for which no path to a stable product was found, and the other five were off by 0.8 eV on average (about 80%). These checks, and any counts of repeated searches, are from calculations in our DFT code, another code. The quickest 26 of 28 steps that were searched afresh in both codes had the same sort of outcome, though in one a search found only a part of the path. Their r²SCAN+rVV10 barriers and other energies differed by a mean 0.018 eV (under 2%), and by at most 0.05 eV but for two reaction energies (0.13 and 0.28 eV), whose searches probably found different products. The other 2 weren't compared. RPBE has no dispersion term, so can put a state that dispersion binds, as it does a large adsorbed molecule, far too high. The methods' agreement is therefore also counted without it. A value “on a cluster” is a hybrid's on the slab, corrected to the named method on a cluster that is cut from it, and so isn't independent of that hybrid's."], "members": [{"member": "0, (*O)₃Si(OH), bond to *O (a back bond)", "r²SCAN+rVV10": 0.76, "CCSD(T) on a cluster": 0.94, "HSE06-D3(BJ)": 0.87, "rev-vdW-DF2": 0.8, "RPBE": 1.53, "ωB97M-V on a cluster": 0.85}, {"member": "1, (*O)₂Si(OH)₂, bond to *O (a back bond)", "r²SCAN+rVV10": 0.49, "CCSD(T) on a cluster": 0.65, "HSE06-D3(BJ)": 0.61, "rev-vdW-DF2": 0.52, "RPBE": 1.19, "ωB97M-V on a cluster": 0.57}, {"member": "2, (*O)Si(OH)₃, bond to *O (a back bond)", "r²SCAN+rVV10": 0.85, "CCSD(T) on a cluster": 1.12, "HSE06-D3(BJ)": 1.09, "rev-vdW-DF2": 0.95, "RPBE": 2.03, "ωB97M-V on a cluster": 1.04}], "agreement": {"margin": 0.03, "all methods but CCSD(T) on a cluster and RPBE and ωB97M-V on a cluster": {"on_each_member's_sign": {"agree": 3, "disagree": 0}, "on_each_pair's_order": {"agree": 3, "disagree": 0}}, "all methods": {"on_each_member's_sign": {"agree": 3, "disagree": 0}, "on_each_pair's_order": {"agree": 3, "disagree": 0}}, "HSE06-D3(BJ) against r²SCAN+rVV10": {"on_each_member's_sign": {"agree": 3, "disagree": 0}, "on_each_pair's_order": {"agree": 3, "disagree": 0}, "mean_difference": 0.157, "mean_absolute_difference_as_percent_of_the_mean_size": 22.4, "mean_absolute_difference_in_changes_between_members_as_percent_of_their_mean_size": 36.1}, "rev-vdW-DF2 against r²SCAN+rVV10": {"on_each_member's_sign": {"agree": 3, "disagree": 0}, "on_each_pair's_order": {"agree": 3, "disagree": 0}, "mean_difference": 0.0567, "mean_absolute_difference_as_percent_of_the_mean_size": 8.1, "mean_absolute_difference_in_changes_between_members_as_percent_of_their_mean_size": 19.4}, "CCSD(T) on a cluster against r²SCAN+rVV10": {"on_each_member's_sign": {"agree": 3, "disagree": 0}, "on_each_pair's_order": {"agree": 3, "disagree": 0}, "mean_difference": 0.203, "mean_absolute_difference_as_percent_of_the_mean_size": 29.0, "mean_absolute_difference_in_changes_between_members_as_percent_of_their_mean_size": 30.6}, "RPBE against r²SCAN+rVV10": {"on_each_member's_sign": {"agree": 3, "disagree": 0}, "on_each_pair's_order": {"agree": 3, "disagree": 0}, "mean_difference": 0.883, "mean_absolute_difference_as_percent_of_the_mean_size": 126.2, "mean_absolute_difference_in_changes_between_members_as_percent_of_their_mean_size": 133.3}, "ωB97M-V on a cluster against r²SCAN+rVV10": {"on_each_member's_sign": {"agree": 3, "disagree": 0}, "on_each_pair's_order": {"agree": 3, "disagree": 0}, "mean_difference": 0.12, "mean_absolute_difference_as_percent_of_the_mean_size": 17.1, "mean_absolute_difference_in_changes_between_members_as_percent_of_their_mean_size": 30.6}}}, {"quantity": "the adsorption energy, in eV", "methods_and_checks": ["Plane-wave PAW DFT on slabs in VASP 6.6.1, with no zero-point terms. A learned potential proposed the structures, r²SCAN+rVV10 converged them, and any other method is a single point on those. Where 17 saddles from the same search were set against experiments, mostly for small molecules on silicon and metals, r²SCAN+rVV10's energy from the gas was off by 0.38 eV on average (70% of their mean size), and too low in 16. Against seven measured activation energies of eliminations from silanes, halodisilanes and germanes in the gas, r²SCAN+rVV10 with zero-point terms was off by 0.18 eV on average (8%), and missed our mark on the changes between like reactions (0.28 eV off, or about 100% of their mean size). On those molecules ωB97M-V (7%) and CCSD(T) (5%) met our marks. The highest step of one atom's removal didn't predict the measured activation energies of eight whole etches of Si and SiO₂, and missed our mark. Three of those, all by halogens or their atoms, had a stage for which no path to a stable product was found, and the other five were off by 0.8 eV on average (about 80%). These checks, and any counts of repeated searches, are from calculations in our DFT code, another code. The quickest 26 of 28 steps that were searched afresh in both codes had the same sort of outcome, though in one a search found only a part of the path. Their r²SCAN+rVV10 barriers and other energies differed by a mean 0.018 eV (under 2%), and by at most 0.05 eV but for two reaction energies (0.13 and 0.28 eV), whose searches probably found different products. The other 2 weren't compared. RPBE has no dispersion term, so can put a state that dispersion binds, as it does a large adsorbed molecule, far too high. The methods' agreement is therefore also counted without it. A value “on a cluster” is a hybrid's on the slab, corrected to the named method on a cluster that is cut from it, and so isn't independent of that hybrid's."], "members": [{"member": "0, (*O)₃Si(OH), bond to *O (a back bond)", "r²SCAN+rVV10": -0.85, "CCSD(T) on a cluster": -0.8, "HSE06-D3(BJ)": -0.83, "rev-vdW-DF2": -0.79, "RPBE": -0.37, "ωB97M-V on a cluster": -0.8}, {"member": "1, (*O)₂Si(OH)₂, bond to *O (a back bond)", "r²SCAN+rVV10": -0.89, "CCSD(T) on a cluster": -0.83, "HSE06-D3(BJ)": -0.85, "rev-vdW-DF2": -0.83, "RPBE": -0.33, "ωB97M-V on a cluster": -0.83}, {"member": "2, (*O)Si(OH)₃, bond to *O (a back bond)", "r²SCAN+rVV10": -0.88, "CCSD(T) on a cluster": -0.85, "HSE06-D3(BJ)": -0.87, "rev-vdW-DF2": -0.84, "RPBE": -0.35, "ωB97M-V on a cluster": -0.85}], "agreement": {"margin": 0.03, "all methods but CCSD(T) on a cluster and RPBE and ωB97M-V on a cluster": {"on_each_member's_sign": {"agree": 3, "disagree": 0}, "on_each_pair's_order": {"agree": 0, "disagree": 0, "too_close_to_tell": 3}}, "all methods": {"on_each_member's_sign": {"agree": 3, "disagree": 0}, "on_each_pair's_order": {"agree": 0, "disagree": 1, "too_close_to_tell": 2}}, "HSE06-D3(BJ) against r²SCAN+rVV10": {"on_each_member's_sign": {"agree": 3, "disagree": 0}, "on_each_pair's_order": {"agree": 0, "disagree": 0, "too_close_to_tell": 3}, "mean_difference": 0.0233, "mean_absolute_difference_as_percent_of_the_mean_size": 2.7, "mean_absolute_difference_in_changes_between_members_as_percent_of_their_mean_size": null}, "rev-vdW-DF2 against r²SCAN+rVV10": {"on_each_member's_sign": {"agree": 3, "disagree": 0}, "on_each_pair's_order": {"agree": 1, "disagree": 0, "too_close_to_tell": 2}, "mean_difference": 0.0533, "mean_absolute_difference_as_percent_of_the_mean_size": 6.1, "mean_absolute_difference_in_changes_between_members_as_percent_of_their_mean_size": null}, "CCSD(T) on a cluster against r²SCAN+rVV10": {"on_each_member's_sign": {"agree": 3, "disagree": 0}, "on_each_pair's_order": {"agree": 0, "disagree": 0, "too_close_to_tell": 3}, "mean_difference": 0.0467, "mean_absolute_difference_as_percent_of_the_mean_size": 5.3, "mean_absolute_difference_in_changes_between_members_as_percent_of_their_mean_size": null}, "RPBE against r²SCAN+rVV10": {"on_each_member's_sign": {"agree": 3, "disagree": 0}, "on_each_pair's_order": {"agree": 0, "disagree": 1, "too_close_to_tell": 2}, "mean_difference": 0.523, "mean_absolute_difference_as_percent_of_the_mean_size": 59.9, "mean_absolute_difference_in_changes_between_members_as_percent_of_their_mean_size": null}, "ωB97M-V on a cluster against r²SCAN+rVV10": {"on_each_member's_sign": {"agree": 3, "disagree": 0}, "on_each_pair's_order": {"agree": 0, "disagree": 0, "too_close_to_tell": 3}, "mean_difference": 0.0467, "mean_absolute_difference_as_percent_of_the_mean_size": 5.3, "mean_absolute_difference_in_changes_between_members_as_percent_of_their_mean_size": null}}}, {"quantity": "the reaction energy, in eV", "methods_and_checks": ["Plane-wave PAW DFT on slabs in VASP 6.6.1, with no zero-point terms. A learned potential proposed the structures, r²SCAN+rVV10 converged them, and any other method is a single point on those. Where 17 saddles from the same search were set against experiments, mostly for small molecules on silicon and metals, r²SCAN+rVV10's energy from the gas was off by 0.38 eV on average (70% of their mean size), and too low in 16. Against seven measured activation energies of eliminations from silanes, halodisilanes and germanes in the gas, r²SCAN+rVV10 with zero-point terms was off by 0.18 eV on average (8%), and missed our mark on the changes between like reactions (0.28 eV off, or about 100% of their mean size). On those molecules ωB97M-V (7%) and CCSD(T) (5%) met our marks. The highest step of one atom's removal didn't predict the measured activation energies of eight whole etches of Si and SiO₂, and missed our mark. Three of those, all by halogens or their atoms, had a stage for which no path to a stable product was found, and the other five were off by 0.8 eV on average (about 80%). These checks, and any counts of repeated searches, are from calculations in our DFT code, another code. The quickest 26 of 28 steps that were searched afresh in both codes had the same sort of outcome, though in one a search found only a part of the path. Their r²SCAN+rVV10 barriers and other energies differed by a mean 0.018 eV (under 2%), and by at most 0.05 eV but for two reaction energies (0.13 and 0.28 eV), whose searches probably found different products. The other 2 weren't compared. RPBE has no dispersion term, so can put a state that dispersion binds, as it does a large adsorbed molecule, far too high. The methods' agreement is therefore also counted without it. A value “on a cluster” is a hybrid's on the slab, corrected to the named method on a cluster that is cut from it, and so isn't independent of that hybrid's."], "members": [{"member": "0, (*O)₃Si(OH), bond to *O (a back bond)", "note": "It's to the lowest product found, which is at another bond or site than the path. The path's own is +0.59 eV in r²SCAN+rVV10.", "r²SCAN+rVV10": -0.23, "HSE06-D3(BJ)": -0.1, "rev-vdW-DF2": -0.13, "RPBE": 0.49}, {"member": "1, (*O)₂Si(OH)₂, bond to *O (a back bond)", "note": "It's to the lowest product found, which is at another bond or site than the path. The path's own is -0.03 eV in r²SCAN+rVV10. ", "r²SCAN+rVV10": -0.44, "HSE06-D3(BJ)": -0.36, "rev-vdW-DF2": -0.36, "RPBE": 0.13}, {"member": "2, (*O)Si(OH)₃, bond to *O (a back bond)", "note": "It's to the lowest product found. The path's own is +0.89 eV in r²SCAN+rVV10.", "r²SCAN+rVV10": 0.77, "HSE06-D3(BJ)": 0.8, "rev-vdW-DF2": 0.7, "RPBE": 0.03}], "agreement": {"margin": 0.03, "all methods but RPBE": {"on_each_member's_sign": {"agree": 3, "disagree": 0}, "on_each_pair's_order": {"agree": 3, "disagree": 0}}, "all methods": {"on_each_member's_sign": {"agree": 0, "disagree": 2, "too_close_to_tell": 1}, "on_each_pair's_order": {"agree": 1, "disagree": 2}}, "HSE06-D3(BJ) against r²SCAN+rVV10": {"on_each_member's_sign": {"agree": 3, "disagree": 0}, "on_each_pair's_order": {"agree": 3, "disagree": 0}, "mean_difference": 0.08, "mean_absolute_difference_as_percent_of_the_mean_size": 16.7, "mean_absolute_difference_in_changes_between_members_as_percent_of_their_mean_size": 8.3}, "rev-vdW-DF2 against r²SCAN+rVV10": {"on_each_member's_sign": {"agree": 3, "disagree": 0}, "on_each_pair's_order": {"agree": 3, "disagree": 0}, "mean_difference": 0.0367, "mean_absolute_difference_as_percent_of_the_mean_size": 17.4, "mean_absolute_difference_in_changes_between_members_as_percent_of_their_mean_size": 14.0}, "RPBE against r²SCAN+rVV10": {"on_each_member's_sign": {"agree": 0, "disagree": 2, "too_close_to_tell": 1}, "on_each_pair's_order": {"agree": 1, "disagree": 2}, "mean_difference": 0.183, "mean_absolute_difference_as_percent_of_the_mean_size": 141.0, "mean_absolute_difference_in_changes_between_members_as_percent_of_their_mean_size": 120.7}}}]}